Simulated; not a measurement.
{"formula": "LaCuMgTe3", "space_group": "P2_1/m", "property": "dielectric response", "method": {"name": "r²SCAN perturbation theory for the field, and r²SCAN+rVV10 finite displacements for the vibrations, at 0 K", "program": "dft", "known_error": "In our tests against measurements, in r²SCAN, electronic permittivities over 5, in transition metals' compounds, were typically 16% too high (12 crystals), and static ones under 20 in those compounds were 13% off (10, mostly measured at room temperature)."}, "notes": ["In our tests on crystals that have gaps under 1.5 eV and no Pb or Bi, the electronic permittivity was up to 40% off.", "Our six compounds of Cu had electronic permittivities 15 to 38% too high.", "The indices and the reflectance, at normal incidence, hold well below the gap and above the vibrations, and the polarisability is by Clausius and Mossotti's relation. A single permittivity is a mean over directions, and the single index and the reflectance follow from the mean electronic permittivity. The principal indices are listed lowest first, and the birefringence is their spread.", "Tensors have x along a and y in the plane of a and b, and a Born tensor is that of the atom at its site's listed position, with a row for each direction of the field. An element's sites are numbered in the structure's order.", "The listed frequencies are harmonic, at Γ and transverse, with each degenerate set given once. Stability away from Γ wasn't calculated.", "The values leave out spin–orbit coupling.", "The remaining notes are on the crystal's structure and ground state.", "r²SCAN+rVV10 puts Cu's and Ag's filled d levels too high, so such a compound's gap is typically 0.6 to 1.1 eV too narrow, and can close.", "With spin–orbit coupling a gap in r²SCAN+rVV10 is usually too narrow, so it needn't be nearer the real one than the gap without."], "caution": "Some of these results are doubtful; see the notes after them.", "structure": {"cell": {"a": 8.638, "b": 4.252, "c": 9.331, "beta": 102.18}, "sites": [["La", "2e", 0.1776, 0.25, 0.2485], ["Cu", "2e", 0.0659, 0.25, 0.569], ["Mg", "2e", 0.6574, 0.25, 0.1527], ["Te", "2e", 0.1039, 0.25, 0.8621], ["Te", "2e", 0.5749, 0.25, 0.8388], ["Te", "2e", 0.7589, 0.25, 0.4748]], "relaxed_in": "r²SCAN+rVV10", "starting_structure": "a calculated one from the Alexandria database"}, "values": {"static_permittivity": 18.6, "electronic_permittivity": 9.38, "ionic_permittivity": 9.22, "refractive_index": 3.06, "principal_refractive_indices": [2.892, 3.099, 3.191], "birefringence": 0.3, "reflectance_below_the_gap": 0.258, "electronic_polarisability_Å3_per_formula_unit": 29.4, "static_permittivity_tensor": [[17.9, 0, -1.6], [0, 20.7, 0], [-1.6, 0, 17.1]], "electronic_permittivity_tensor": [[8.59, 0, -0.48], [0, 10.2, 0], [-0.48, 0, 9.38]], "born_charges_e": [{"site": "La", "mean": 4.21, "tensor": [[3.67, 0, -0.83], [0, 5.01, 0], [-0.57, 0, 3.95]]}, {"site": "Cu", "mean": 0.61, "tensor": [[0.39, 0, 0.12], [0, 0.9, 0], [0.08, 0, 0.56]]}, {"site": "Mg", "mean": 2.7, "tensor": [[2.95, 0, 0.16], [0, 2.6, 0], [0.31, 0, 2.55]]}, {"site": "Te1", "mean": -2.61, "tensor": [[-2.34, 0, -0.27], [0, -2.77, 0], [-0.23, 0, -2.72]]}, {"site": "Te2", "mean": -2.69, "tensor": [[-3.36, 0, 0.55], [0, -2.96, 0], [0.27, 0, -1.75]]}, {"site": "Te3", "mean": -2.22, "tensor": [[-1.31, 0, 0.26], [0, -2.77, 0], [0.13, 0, -2.58]]}], "infrared_active_frequencies_cm-1": [42, 58, 74, 90, 92, 101, 106, 109, 124, 131, 137, 169, 171, 195, 224], "permittivity_that_each_adds": [0.5, 0.12, 0.05, 0.95, 0.06, 0.03, 1.79, 0.52, 1.19, 0.23, 0.85, 1.52, 0.12, 0.82, 0.47], "other_optical_frequencies_cm-1": [47, 49, 57, 74, 74, 89, 94, 109, 116, 118, 127, 137, 140, 153, 160, 172, 191, 227], "highest_polar_longitudinal_frequency_cm-1": 244}, "ground_state": {"method": "r²SCAN+rVV10", "program": "dft", "energy_above_hull_meV_per_atom": 29, "magnetic_order": "none"}, "notes_on_the_results": {"notes": ["The least direct gap is only 0.71 eV in r²SCAN+rVV10, whose gaps are usually too narrow, so the electronic permittivity and the figures that grow with it may be too large. In our tests r²SCAN's ε∞ was 7% above measurement in GaAs, but 29% in Cu₂O, whose band edge has d states.", "Of the 9.22 that the ions add to the mean permittivity, 1.79 comes from the vibration at 106 cm⁻¹ (kinetic energy 46% La, 35% Te and 15% Cu), 1.52 from that at 169 cm⁻¹ (83% Mg and 15% Te) and 1.19 from that at 124 cm⁻¹ (63% Te and 37% La). The lowest vibration that adds 0.1 or more is at 42 cm⁻¹ (63% Te, 23% Cu and 12% La), and adds 0.50. The polar vibrations' mean frequency, weighted by what each adds and taken over inverse squares, is 102 cm⁻¹.", "The lowest optical vibration's kinetic energy is 63% Te, 23% Cu and 12% La, and the highest one's 92% Mg.", "The structure's symmetry forbids piezoelectricity."]}, "run_times": {"this_property": ["r²SCAN+rVV10 finite-difference Γ-point phonons with their ground state (12 atoms, 120 k-points): 4.3 min on 16 vCPUs (Intel Xeon).", "r²SCAN DFPT permittivity and Born charges with their ground state (12 atoms, 120 k-points, further k-points of its own for the field's response): 2.9 min on 16 vCPUs (Intel Xeon).", "Together these used 1.9 vCPU-hours."]}}